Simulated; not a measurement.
{"formula": "Pb2Cu(BO3)2", "space_group": "P2_1/c", "property": "band gap and magnetic moments under pressure", "method": {"name": "r²SCAN, from cells of slightly less and more volume with the shape and atoms relaxed, at 0 K", "program": "dft", "known_error": "In our tests of r²SCAN on nine mostly stiff crystals without moments, the gap's dE/d ln V was on average 1.0 eV from the measured one and its dE/dP 7 meV per GPa, though a soft crystal's error per GPa can be many times that, and those tests say nothing of a magnet's slopes."}, "notes": ["The slopes leave out spin–orbit coupling, which can change them.", "The remaining notes are on the crystal's structure and ground state.", "r²SCAN binds monovalent Cu in oxides too weakly against divalent Cu and the metal, by about 0.1 eV for each Cu atom in our test against measurement. So it makes Cu₂O unstable against CuO and Cu, though the real one is stable.", "r²SCAN can choose the wrong magnetic order, or give one to a crystal that really has none."], "caution": "Some of these results are doubtful; see the notes after them.", "structure": {"cell": {"a": 5.661, "b": 8.793, "c": 6.187, "beta": 115.07}, "sites": [["Pb", "4e", 0.3077, 0.1081, 0.6636], ["Cu", "2a", 0, 0, 0], ["B", "4e", 0.2343, 0.7485, 0.8426], ["O", "4e", 0.0089, 0.6814, 0.3207], ["O", "4e", 0.2359, 0.5944, 0.7919], ["O", "4e", 0.4703, 0.6777, 0.4139]], "relaxed_in": "r²SCAN", "starting_structure": "a calculated one from the Materials Project"}, "values": {"gap_slope_with_pressure_meV_per_GPa": -16.4, "gap_slope_with_log_volume_eV": 0.94, "least_direct_gap_slope_with_log_volume_eV": 2.76, "log_moment_slope_with_log_volume": 0.03, "hydrostatic_bulk_modulus_GPa": 57.0}, "ground_state": {"method": "r²SCAN", "program": "dft", "energy_above_hull_meV_per_atom": 5, "band_gap_eV": 1.54, "band_gap_with_spin_orbit_eV": 1.53, "magnetic_order": "ferromagnetic", "kind_of_order_is_decided_in_this_method": false}, "notes_on_the_results": {"notes": ["With 2% less and more volume (steps of 0.02 in ln V), and the shape and atoms relaxed, in the same magnetic order, the pressure changes by +1.25 and −1.03 GPa, which is a bulk modulus of 57.0 GPa. Each 1% of volume changes a by 0.13%, b by 0.30% and c by 0.58%, and the angles too.", "The r²SCAN gap changes by −18 meV when squeezed and by +19 meV when stretched, so dE/d ln V is 0.94 eV and dE/dP is −16.4 meV per GPa.", "The least direct gap changes by −57 meV when squeezed and by +54 meV when stretched, so its dE/d ln V is 2.76 eV and its dE/dP is −48.5 meV per GPa.", "The integral of the spin density's size, which is 0.10 μB per atom, changes by −0.06% when squeezed and by +0.06% when stretched, so d ln m/d ln V is 0.03. The net moment doesn't change.", "A slope of under 1 eV in the volume is within the method's error, so even its sign is unsure.", "The remaining notes are on the crystal's structure and ground state.", "The magnetic order is undecided, since the lowest states are too close to rank with confidence.", "The gap depends on the order: in r²SCAN and on the same k-points, another state, with opposed spins and no net moment, has a gap that is 0.26 eV wider.", "Without a U, the gap in r²SCAN of a compound with moments on an open d shell can be several times too narrow."]}, "run_times": {"this_property": ["r²SCAN relaxation in a fixed cell, 9 runs (22 atoms, 144 k-points, spin-polarised): from 25 s (1 step) to 79 s (7 steps) on 16 vCPUs (AMD EPYC), summing to 8.1 min.", "r²SCAN single point with band energies, 3 runs (22 atoms, 144 k-points, spin-polarised): from 25 s (bands at 67 k-points) to 31 s (bands at 73 k-points) on 16 vCPUs (AMD EPYC), summing to 82 s.", "Together these used 2.5 vCPU-hours."]}}